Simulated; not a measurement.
{"formula": "BAs", "space_group": "F-43m", "property": "point defect", "of": {"defect": "interstitial Cu"}, "method": {"name": "r²SCAN supercell at one k-point, searched from several starting structures in PBEsol, corrected for its size, and set against HSE06's band edges, with the energies of the states that are stable or nearly so from a larger supercell of 128 atoms", "program": "VASP 6.6.1, with our DFT code for the band edges and the permittivity, and pydefect 0.10.1 for the correction", "known_error": "This sort of defect wasn't checked systematically, but donors' levels deeper than 0.1 eV were 0.4 eV from measured ones on average, and anion vacancies' 0.6 eV; formation energies were 0.5 eV off for Schottky and Frenkel pairs, nearly all in halides, and a like calculation of neutral oxygen vacancies was 0.8 eV off; those tests had no larger supercell."}, "notes": ["Charges from +3 to −1 were calculated, in a supercell of 54 atoms whose images lie 10.1 Å apart. There, at one mean-value k-point, away from Γ, VASP relaxed eleven defect structures with PBEsol, and then, with r²SCAN, the best at each charge that the defect held. A relaxation stops, often at its first step in the second functional, once it is predicted to gain under 4 meV more in the first or 8 meV in the second, and that gain is counted. One that runs out of steps may have up to 50 meV left. The size correction (after Kumagai and Oba) uses a static permittivity of 9.4.", "Where Cu has a partly filled d or f shell, its levels are less sure, since r²SCAN misplaces such a shell.", "Only the nearest neighbours are listed, so longer bonds may be left out.", "The remaining notes are on the crystal's structure and ground state.", "The gap in r²SCAN is typically 20 to 30% too narrow, by our tests."], "structure": {"cell": {"a": 4.784}, "sites": [["B", "4a", 0, 0, 0], ["As", "4c", 0.25, 0.25, 0.25]], "relaxed_in": "r²SCAN", "starting_structure": "a measured one from the Crystallography Open Database"}, "values": {"host_band_gap_eV": 1.83, "stable_charges": [1, 0], "transition_levels": [{"charges": "+1/0", "above_valence_band_eV": 1.79, "below_conduction_band_eV": 0.04, "kind": "shallow donor"}], "formation_energy_with_fermi_level_at_valence_band_top_eV": {"+1": 2.87, "0": 4.65}, "formation_energy_with_fermi_level_in_mid_gap_eV": 3.78, "growth_for_these_energies": {"favours_the_defect": "most", "chemical_potentials_from_elements_at_0_K_eV": {"Cu": -0.12}, "in_equilibrium_with": ["the phases into which the crystal would decompose, in its place", "solid B₆As from the Materials Project", "solid CuAs₁₀ (structure by analogy)"]}}, "ground_state": {"method": "r²SCAN", "program": "our DFT code", "energy_above_hull_meV_per_atom": 19, "magnetic_order": "none"}, "notes_on_the_results": {"notes": ["Aligned by the mean electrostatic potential, HSE06's valence-band top lies 0.30 eV below r²SCAN's, and its conduction-band bottom 0.16 eV above r²SCAN's, whose gap is 1.38 eV with the supercell's settings. Unless it is said below, a deep level stays put while those edges move, so its depth changes by that edge's shift.", "With r²SCAN, VASP also relaxed the states that are stable or nearly so in a larger supercell, of 128 atoms whose images lie 13.5 Å apart, and corrected them likewise. That changed their energies by −0.04 eV at +1. The results include those changes, while the structures and any other state's energy are the first cell's. Counting from the valence-band top, the first cell alone gave (+1/0) shallow, about 0.045 eV from the conduction-band bottom by a hydrogen-like model.", "The level (+1/0) is shallow: no deeper state of its electron was found by a search that began in PBEsol, and a hydrogen-like model with a calculated band mass of 0.29 free-electron masses binds it by roughly 0.045 eV.", "At a charge of +1, it has 4 B at 2.13 Å and 6 As at 2.45 to 2.51 Å.", "These energies put the crystal 19 meV per atom above its competing phases of other formulas, which is within the functional's error, so it is taken as level with them, which narrows the chemical potentials' range or fixes them. From its element at 0 K, whatever else that would form, it costs 0.12 eV less."]}, "run_times": {"this_property": ["Our DFT code, r²SCAN single point (2 atoms, 7×7×7 k-mesh): 3 s on 4 vCPUs (AMD EPYC).", "Our DFT code, HSE06 single point with band energies (2 atoms, 8×8×8 k-mesh, bands at 2 k-points): 8 s on 16 vCPUs (AMD EPYC).", "Our DFT code, r²SCAN single point with band energies (2 atoms, 9×9×9 k-mesh, bands at 4 k-points): 4 s on 4 vCPUs (AMD EPYC).", "Our DFT code, r²SCAN DFPT Γ-point phonons, permittivity and Born charges with their ground state (2 atoms, 7×7×7 k-mesh, 7×7×7 k-mesh for the density and further k-points of its own for the field's response): 9 s on 4 vCPUs (AMD EPYC).", "pydefect, finite-size charge corrections, 12 runs: 2 to 3 s each on 4 vCPUs, summing to 26 s.", "Its runs, timed or not, include those on the perfect crystal, and any on an element, but not those behind its hull of competing phases."]}}